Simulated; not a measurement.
{"formula": "In2Sn2S5", "space_group": "C2/m", "property": "Mössbauer parameters", "of": {"nucleus": "119Sn"}, "method": {"name": "r²SCAN+rVV10", "program": "dft", "known_error": "In our tests its isomer shifts missed 27 measured ones by 0.12 mm/s on average, and its splittings were typically a quarter off, and too large for tin(II)."}, "notes": ["The parameters are for atoms at rest. Velocities are for the γ ray of 23.87 keV. The splitting has the sign of eQVzz, for the excited level's tabulated quadrupole moment Q of −132 mb (Stone, IAEA, INDC(NDS)-0833, 2021).", "The isomer shift is against CaSnO₃ or SnO₂, from the density at the nucleus by a straight line that is fitted to the measured shifts of 27 sites. How well it ranks similar crystals hasn't been tested.", "Spin–orbit coupling is left out, which can move the gradients at and beside In and Sn. In our tests it moved some heavy elements' by next to nothing, and Bi's in Bi₂Se₃ by over half."], "caution": "The crystal's structure or ground state is in some doubt; see the notes after the results.", "values": {"sites": {"Sn": {"isomer_shift_mm_per_s": 3.31, "quadrupole_splitting_mm_per_s": 0.66, "Vzz_1e21_V_per_m2": -7.95, "asymmetry": 0.09, "Vzz_axis": "at 29° to its shortest bond (to S)"}}}, "structure": {"cell": {"a": 17.061, "b": 4.065, "c": 6.538, "beta": 96.12}, "sites": [["In", "4i", 0.1412, 0, 0.8843], ["Sn", "4i", 0.441, 0, 0.672], ["S", "2a", 0, 0, 0], ["S", "4i", 0.1431, 0, 0.516], ["S", "4i", 0.3213, 0, 0.9053]], "relaxed_in": "r²SCAN+rVV10", "starting_structure": "a calculated one from the Alexandria database"}, "ground_state": {"method": "r²SCAN+rVV10", "program": "dft", "energy_above_hull_meV_per_atom": 85, "magnetic_order": "none"}, "notes_on_the_results": {"notes": ["By Löwdin's projections, Sn's valence shell holds 1.74 s and 1.77 p electrons, of which the p orbital along the axis of Vzz holds 0.65 electrons, and the two across it 0.56 each on average. These counts move charge from anions to cations, so they compare only between sites with like neighbours, and to about 0.03 electron. In our tests an imbalance of under 0.2 electron followed the gradient poorly. In a few test crystals an s electron was worth about +3.6 mm/s of shift, and a p electron −0.4.", "The remaining notes are on the crystal's structure and ground state.", "In r²SCAN+rVV10, a gap as narrow as this crystal's is often half the real one, or less."]}, "run_times": {"this_property": ["r²SCAN+rVV10 single point with electric field gradients (9 atoms, 200 k-points): 8 s on 16 vCPUs (AMD EPYC).", "r²SCAN+rVV10 single point (9 atoms, 200 k-points): 10 s on 16 vCPUs (AMD EPYC).", "Together these used 4.8 vCPU-minutes."]}}